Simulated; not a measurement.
{"formula": "Fe5Rh6Zn", "space_group": "Immm", "property": "magnetocrystalline anisotropy and orbital moments", "method": {"name": "r²SCAN with spin–orbit coupling, in the projected form, by second variation, summed by tetrahedra", "program": "dft", "known_error": "On 20 ferromagnetic metals in our tests, given their measured structures and orders, it had the measured easy direction for 16 and the anisotropy constant within a factor of two for 10, but another order can reverse its sign. r²SCAN has no unique form for spins that can tilt. On 60 random magnets with small cells, in the DFT code but with smearing, older PAW data and coarser k-meshes, the spin–orbit part in its multicollinear form, which we trust less, differed from the projected form's by a median of 21%, and had the other sign for 6. In the projected form, second variation came within 10% of self-consistent runs for 56 of the 58 of those that had both."}, "notes": ["The anisotropy field is 2K/M, the magnetic hardness is √(K/μ₀M²), and the bound on the energy product is for a coercivity as large as that field.", "The anisotropy is for 0 K, and includes the dipolar energy. We haven't tested the orbital moments against measurements.", "An element's sites are numbered as they come in the structure.", "The remaining notes are on the crystal's structure and ground state.", "r²SCAN puts the magnetic metals Cr, Fe and Co too low in energy beside many of their compounds, so one that has been made can seem unstable, most of all where that element is among its competing phases.", "r²SCAN can give a metal moments that are too large, or that the real one lacks, and can choose the wrong order."], "caution": "The crystal's structure or ground state is in some doubt; see the notes after the results.", "values": {"anisotropy_constant_MJ_per_m3": 0.19, "anisotropy_energy_meV_per_magnetic_atom": 0.038, "easy_axis": "c", "hard_axis": "b", "direction_is_clear_of_the_k_point_error": true, "anisotropy_field_T": 0.29, "magnetic_hardness_parameter": 0.3, "bound_on_the_energy_product_kJ_per_m3": 309, "spin_magnetisation_T": 1.63, "orbital_moments_μB": {"spins along c": {"Fe1": 0.061, "Fe2": 0.07, "Fe3": 0.068, "Rh1": 0.052, "Rh2": 0.064}, "spins along a": {"Fe1": 0.067, "Fe2": 0.063, "Fe3": 0.067, "Rh1": 0.061, "Rh2": 0.06}}}, "structure": {"cell": {"a": 4.237, "b": 5.972, "c": 12.701}, "sites": [["Fe", "2a", 0, 0, 0], ["Fe", "4i", 0, 0, 0.3346], ["Fe", "4j", 0.5, 0, 0.1664], ["Rh", "4h", 0, 0.2533, 0.5], ["Rh", "8l", 0, 0.2483, 0.1684], ["Zn", "2d", 0.5, 0, 0.5]], "relaxed_in": "r²SCAN", "starting_structure": "a calculated one from the Alexandria database"}, "ground_state": {"method": "r²SCAN", "program": "dft", "energy_above_hull_meV_per_atom": 3, "magnetic_order": "ferromagnetic"}, "notes_on_the_results": {"notes": ["Spin–orbit coupling is added to the collinear state by second variation. In r²SCAN the spin moments within atomic spheres are Fe1 3.45, Fe2 3.45, Fe3 3.46, Rh1 0.95, Rh2 1.03, Zn −0.04 μB. The magnetic atoms are taken to be those of Fe1, Fe2 and Fe3.", "The easiest direction is c. Spins along a cost 0.0377 meV per magnetic atom more, and along b, the hardest, 0.0456. The barrier between the first two is K = 0.188 MJ/m³, to within about 0.035 from the k-points and how they are summed.", "In meV per magnetic atom, the energy along a less that along c is made of +0.042 from spin–orbit coupling in second variation with smearing, +0.000 from removing the smearing and −0.005 from the dipolar fields between the atoms (without a sample's shape). Half the change in each element's spin–orbit energy is Fe +0.023, Rh +0.018, Zn +0.000. That splits what two elements cause together equally between them, and would add up to the first part if second order were exact.", "Orbital moments are means over a site's atoms, projected on orthogonalised (Löwdin) atomic orbitals, in second variation, and positive where parallel to the atom's spin.", "The dipolar part is summed over the spin density of the run without spin–orbit coupling. It leaves out each atom's field on itself, taking an atom to be all the points that lie nearest to it.", "In its projected form, r²SCAN sees the spin density only along the direction that is being tested, so a tilt of the spins away from that direction has no exchange field.", "The finest k-mesh has 1,944 points. The directions' energies are summed on it by tetrahedra, which have no smearing but converge more slowly with the k-mesh. The density, the spin and orbital moments and the elements' shares have a Gaussian smearing of 0.1 eV. The PAW data and the cutoff, of 561 eV, are the defaults of the DFT code.", "The remaining notes are on the crystal's structure and ground state.", "The ground state leaves out spin–orbit coupling, which is strong on Rh, and can change or remove the moments, and with them the order and any gap."]}, "run_times": {"this_property": ["r²SCAN single point (12 atoms, 243 k-points, spin-polarised): 46 s on 8 vCPUs (Intel Xeon).", "NumPy and SciPy, dipolar sum over the spin density: 9 s on 8 vCPUs (Intel Xeon).", "r²SCAN single point with force-theorem magnetic anisotropy, continued from the converged state (12 atoms, 243 k-points, 1,944-point k-mesh for the non-self-consistent bands, spin-polarised): 6.8 min on 8 vCPUs (Intel Xeon).", "Together these used 61 vCPU-minutes."]}}